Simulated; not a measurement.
{"step": "Rh(cod)(Cp)* + O* → Rh(cod)* + cyclo[CH(O)CHCHCHCH]*", "abbreviations": {"cod": "1,5-cyclooctadiene, C8H12", "Cp": "cyclopentadienyl, C5H5"}, "face": "Rh(111)", "about": "Part of a network of reactions for the thermal atomic layer deposition of Rh on itself. The slab was cut from the crystal at rev-vdW-DF2's lattice (a = 3.811 Å), and is 6.6 Å thick, with its lowest 50% of atoms held. In rev-vdW-DF2's tests of this slab with Cl, CO and an adatom, a finer k-mesh than the energies' moved an energy of adsorption by up to 0.01 eV (0.6%), a wider cell (where the site was the same) by 0.04 eV (2.1%), and more held layers by 0.06 eV (3.0%), where the percentages are of those energies' mean size. The clean slab has no moment in rev-vdW-DF2, but r²SCAN+rVV10 has a magnetic state that is 3 meV an atom lower, which isn't used.", "method": "Plane-wave PAW DFT in our DFT code. rev-vdW-DF2 made the structures and vibrations, from starts that learned potentials proposed, and r²SCAN+rVV10, optB88-vdW and RPBE are single points on those structures. optB88-vdW is close kin to rev-vdW-DF2, so their agreement shows little, and RPBE has no dispersion, so it binds large fragments too weakly. A star marks what is adsorbed. Each fragment is alone in its cell on a clean face, where a film that grows is crowded and rough. Energies are electronic, with no zero-point energy unless they say so. The slab is Rh100, with its lowest 50 atoms held, in a cell of 1.57 nm² by 27.5 Å, with a dipole correction. Its k-mesh is 2×2 shifted for structures and 3×3 for energies, which are extrapolated from a Gaussian smearing of 0.2 eV. Each energy had a search for lower electronic states. rev-vdW-DF2's also tested for a magnet, and the other methods have spin only where it found one. Wavenumbers are with the slab held still, so by the reduced mass the stretch of a bond to one of its atoms is too low, by up to about half where that atom is much the lighter. Reactants and products are each at their lowest found, and apart, from runs that aren't among those timed here. For a metal complex that any cycle doses, a whole silane, H2, O2, O3 and N2O, that is only among the forms in which it lands from the gas. Atoms count as bonded within 1.22 times the sum of their covalent radii plus 0.1 Å, and hollows of different stacking aren't told apart.", "search": "The learned potential PET-MAD began 64 scans, and refined the lowest. Another learned potential climbed from 32 copies of the lowest tops. DFT tried 4 of the lowest paths, and a lower one may exist. Moves between sites and conformers are taken to be faster than the step. One calculator jumped between all these structures, which is the likely cause of any warning on its trajectory's energy.", "known_errors": ["Against 15 barriers of small molecules on Ru, Rh, Ir and NiAl, derived from measurements (three are those of functionals that match molecular beams, one of them RPBE), the mean absolute error was 0.41 eV (46% of the mean size) in rev-vdW-DF2, 0.50 (55%) in r²SCAN+rVV10, 0.35 (39%) in optB88-vdW and 0.16 (18%) in RPBE. On average rev-vdW-DF2 put the 7 from the gas 0.56 eV (77%) too low, the 5 splittings on the surface 0.29 eV (31%) too low and the 3 recombinations 0.28 eV (22%) too high. In rev-vdW-DF2, 29 differences between them of over 0.2 eV (0.87 on average) were 58% off, and 86% had the right sign. So rev-vdW-DF2 missed our pass mark (0.2 eV and 25%, with differences under 50% off and 85% right in sign). RPBE met it. Trends between faces are barely tested. No measured case had a halogen, a precursor or a large ligand, or was on Mo or a silicide.", "In all 26 whole reactions that were checked against tabulated enthalpies (of metal halides, carbonyls and RuO₄), all four methods put the way from the gaseous precursor to the film too far uphill, by a mean 1.6 to 1.9 eV a molecule (47% to 57% of the mean size). Their spread doesn't show this error, and how it's shared among the steps is unknown.", "A random 162 steps were searched again on PET-MAD alone, about three times as hard and from another seed. In rev-vdW-DF2 its top was over 0.1 eV lower (about 14% of a typical barrier) in 24, and that much higher in 11. Only 10 of the lower ones were converged saddles that lead to the products, and those were at most 0.5 eV lower.", "As a test of the program alone, VASP made r²SCAN+rVV10 single points on the same structures for 1099 steps of smaller fragments without spin. Its barriers differed from our DFT code's by a mean 0.004 eV (0.6% of their mean size), and by at most 0.03."], "outcome": "On the lowest proposed path DFT couldn't converge this step's saddle, so the barrier is only an estimate, which may be too high or too low. The top is no stationary point: DFT relaxed it with its reacting coordinates held where PET-MAD's path was highest, and with springs on any other bond within the adsorbate that was about to part. Its distances from the slab were held too, as a first relaxation slid away from that point or was otherwise unsound. ", "reaction_energy_eV": {"rev-vdW-DF2": -1.06, "r²SCAN+rVV10": -1.09, "optB88-vdW": -1.13, "RPBE": -0.49, "range": "0.64 eV, 68% of their mean size (0.07 eV without RPBE)", "signs": "agree"}, "in_rev-vdW-DF2": {"apart": {"Rh(cod)(Cp)*": "C to 1 Rh (×5)", "O*": "O to 3 Rh", "Rh(cod)*": "Rh to 3 Rh", "cyclo[CH(O)CHCHCHCH]*": "O to 1 Rh; C to 1 Rh (×4)"}, "at_the_top": {"bonds_to_the_slab_Å": {"C22–Rh(s)": [2.12], "C24–Rh(s)": [2.17], "C26–Rh(s)": [2.22], "C28–Rh(s)": [2.12], "C30–Rh(s)": [2.2], "O32–Rh(s)": [1.97, 1.98, 2.04]}, "own_bonds_Å": {"Rh1–C2": 2.11, "Rh1–C4": 2.11, "C2–C4": 1.42, "C4–C6": 1.51, "C6–C9": 1.54, "Rh1–C12": 2.06, "C9–C12": 1.52, "Rh1–C14": 2.06, "C12–C14": 1.43, "C14–C16": 1.51, "C2–C19": 1.52, "C16–C19": 1.55, "C22–C24": 1.48, "C24–C26": 1.44, "C26–C28": 1.48, "C22–C30": 1.48, "C28–C30": 1.45}, "bader_charge_e": -0.65, "bader_charges_e": {"Rh1": 0.39, "C2": -0.07, "C4": -0.06, "C6": 0.05, "C9": 0.05, "C12": -0.07, "C14": -0.07, "C16": 0.05, "C19": 0.05, "C22": -0.08, "C24": -0.09, "C26": -0.13, "C28": -0.17, "C30": -0.12, "O32": -0.78}, "work_function_eV": {"clean": 5.42, "with_it": 3.7}, "d_band_centre_of_the_bonded_atoms_when_clean_eV": -1.77, "moment_of_the_cell_μB": 0.34, "largest_move_of_a_slab_atom_Å": 0.19, "wavenumbers_cm-1": "30i 26 31 38 41 45 107 124 136 158 174 239 248 302 307 323 346 364 368 387 398 450 466 477 494 538 553 588 649 669 735 740 759 761 764 770 776 802 807 843 854 864 865 875 905 916 923 952 958 961 973 989 998 1018 1056 1065 1141 1150 1165 1192 1206 1208 1211 1243 1262 1280 1284 1310 1313 1314 1327 1341 1348 1413 1424 1437 1441 1444 1464 2899 2906 2912 2948 2954 2967 2973 2981 2992 2994 3002 3007 3019 3030 3054 3064 3084"}}, "notes": ["Rh(cod)(Cp)* is taken as it lands from the gas, with no full bond from its Rh to the slab. A form with one may be much lower, and may be the one in which it lands on another face.", "Whatever has over nine atoms other than H is in a wider cell than the rest. Each energy is taken against its own cell's clean slab."], "doubts": ["Some of these results are doubtful; see the notes after them."], "notes_on_the_results": {"doubts": ["The top has a moment, but r²SCAN+rVV10 would make the whole slab a magnet. So that method ran without spin, and its energy includes rev-vdW-DF2's change with spin, of -0.01 eV."]}, "run_times": ["a search for a fragment's poses with the learned potential PET-MAD (131 atoms): 1,422 s on 16 vCPUs (AMD EPYC).", "a search for a step's saddles with the learned potential PET-MAD (132 atoms): 7,180 s on 16 vCPUs (AMD EPYC).", "rev-vdW-DF2 search for a saddle and its ends in our DFT code, with the learned potential PET-MAD choosing the steps (132 atoms): 29,294 s on 16 vCPUs (Intel Xeon).", "rev-vdW-DF2 relaxation of a slab in our DFT code (100 atoms): 59 s on 16 vCPUs (AMD EPYC).", "rev-vdW-DF2 single point on a slab in our DFT code, with a search for lower electronic states, 3 runs (100 to 132 atoms): 39 to 933 s each on 16 vCPUs (AMD EPYC).", "r²SCAN+rVV10 single point on a slab in our DFT code, with a search for lower electronic states, 2 runs (100 to 132 atoms): 298 to 1,124 s each on 16 vCPUs (AMD EPYC, Intel Xeon).", "optB88-vdW single point on a slab in our DFT code, with a search for lower electronic states (100 atoms): 86 s on 16 vCPUs (AMD EPYC).", "RPBE single point on a slab in our DFT code, with a search for lower electronic states (100 atoms): 68 s on 16 vCPUs (AMD EPYC).", "searches for saddles and their ends with a learned potential, and not DFT (132 atoms): 29 s on one shared H100.", "rev-vdW-DF2 relaxation of a held top in our DFT code, with the learned potential PET-MAD choosing the steps (132 atoms): 891 s on 16 vCPUs (Intel Xeon).", "rev-vdW-DF2 single point on a slab in our DFT code, with a search for lower electronic states (132 atoms): 854 s on 32 vCPUs (Intel Xeon).", "optB88-vdW single point on a slab in our DFT code, with a search for lower electronic states (132 atoms): 731 s on 32 vCPUs (Intel Xeon).", "RPBE single point on a slab in our DFT code, with a search for lower electronic states (132 atoms): 1,384 s on 32 vCPUs (Intel Xeon).", "rev-vdW-DF2 force constants of an adsorbate by finite differences in our DFT code, 6 runs (132 atoms): 2,759 to 7,566 s each on 16 vCPUs (AMD EPYC, Intel Xeon)."]}